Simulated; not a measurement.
{"formula": "LiB3O5", "space_group": "Pna2_1", "property": "an insulator's quasiparticle gap, as photoemission measures it", "method": {"name": "G₀W₀, starting from the crystal as relaxed in r²SCAN", "program": "dft", "settings": {"start": "PBE"}, "as_run": ["G₀W₀ from PBE, by the DFT code, on the structure that r²SCAN relaxed in the DFT code, with the screening's full dependence on frequency and without spin–orbit coupling or phonons."], "by_quantity": ["band gap, least direct gap: G₀W₀ from PBE"], "in_general": "One step of many-body perturbation theory corrects a starting functional's band edges for screened exchange and correlation. Excitons, phonons and spin–orbit coupling, which usually lower absorption edges, are left out. Started from r²SCAN it averaged 0.1 eV above 24 simple solids' measured gaps, and started from HSE06 0.3, scattering by 0.2. From r²SCAN, shallow filled d levels left gaps too narrow, by 1.4 eV in CuCl and 0.5 in ZnO, probably partly because our basis is incomplete. The DFT code calculates the quasiparticle levels. Our own scripts extrapolate them in plane waves and k-points, interpolate the corrections onto the crystal's denser bands, and for heavy atoms may estimate spin–orbit coupling from its effect in r²SCAN.", "caveats": ["One step of GW depends on its start. From PBE it usually leaves gaps too narrow, most with shallow filled d levels, or where it more than doubles PBE's gap."]}, "notes": ["G₀W₀ from PBE, by the DFT code, on the structure that r²SCAN relaxed in the DFT code, with the screening's full dependence on frequency and without spin–orbit coupling or phonons."], "values": {"band_gap_by_G₀W₀_from_PBE_in_eV": 9.73, "least_direct_gap_by_G₀W₀_from_PBE_in_eV": 9.73, "excess_of_the_least_direct_gap_over_the_band_gap_by_G₀W₀_from_PBE_in_eV": 0}, "structure": {"cell": {"a": 8.384, "b": 7.346, "c": 5.188}, "sites": [["Li", "4a", 0.0826, 0.0684, 0], ["B", "4a", 0.0093, 0.6647, 0.1367], ["B", "4a", 0.1576, 0.7486, 0.7589], ["B", "4a", 0.1949, 0.4422, 0.9405], ["O", "4a", 0.0589, 0.7986, 0.9628], ["O", "4a", 0.0853, 0.5032, 0.141], ["O", "4a", 0.1164, 0.2941, 0.7932], ["O", "4a", 0.1601, 0.8733, 0.5635], ["O", "4a", 0.2405, 0.5901, 0.7595]], "relaxed_in": "r²SCAN", "starting_structure": "a measured one from the Crystallography Open Database"}, "notes_on_the_results": {"notes": ["Band gap by G₀W₀: 9.73 eV, direct, at Γ. Other k-points, in another valley or along a flat band, lie so near an edge in energy that whether the gap is direct is too close to tell. Taken at face value, the valence band is 0.02 eV lower at a point near k = (0, 0.33, 0) than at Γ. Here k is in the reciprocal axes of the conventional cell.", "In PBE, G₀W₀'s two edge states lie 6.55 eV apart. With bare exact exchange in place of PBE's exchange and correlation they would lie 17.1 eV apart, so screening takes back 7.4 eV. The quasiparticles' weights Z are 0.81 at the top and 0.86 at the bottom.", "Convergence: 24 k-points, with the screening and the empty bands cut off at 100 eV, give an unconverged 9.10 eV. Extrapolating the mesh, from 12 and 24 points, changes that by 0.00 eV. Extrapolating the basis, by runs with harder PAW files and cutoffs of up to 260 eV on a coarser mesh, and by a remainder that is fitted to higher cutoffs in small cells, changes it by +0.63 eV. The numerical error is about ±0.10 eV, mostly from the basis."], "on_the_method": {"caveats": ["The numerical error is about ±0.10 eV, mostly from the basis."], "uncertainty_of_the_calculation": {"band gap": "0.1 eV"}}}, "run_times": {"this_calculation": ["G₀W₀@PBE quasiparticle energies with their ground state, 4 runs (36 atoms): from 77 s (2 k-points, 810 bands, 100 eV screening cutoff) to 12 min (12 k-points, 810 bands, 100 eV screening cutoff) on 4 vCPUs, summing to 24 min.", "G₀W₀@PBE quasiparticle energies with their ground state, 2 runs (36 atoms): 8.0 min (24 k-points, 810 bands, 100 eV screening cutoff) and 10 min (2 k-points, 3,126 bands, 260 eV screening cutoff) on 16 vCPUs.", "r²SCAN single point with band energies (36 atoms, 45 k-points, bands at 10 k-points): 13 s on 16 vCPUs (Intel Xeon).", "Together these used 6.5 vCPU-hours."]}}